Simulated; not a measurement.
{"formula": "CdSnGeAsP", "space_group": "P1", "property": "Seebeck coefficient against doping and temperature", "of": {"carriers": "electrons"}, "method": {"name": "Boltzmann equation at a constant relaxation time, on r²SCAN's bands with spin–orbit coupling", "program": "The DFT code and BoltzTraP2 26.3.1", "known_error": "In our tests on six undoped semimetals at 300 K, it had the wrong sign in four, and missed the measured coefficients by 9 to 177 μV/K. In later tests with the DFT code on ScAs and WSi₂, whose bands overlap by over 1 eV, it had the right signs, and missed their small coefficients by up to 7 μV/K. Our only test on a doped crystal whose bands overlap by over 0.1 eV in r²SCAN was Cu₃SbSe₄, which is really a semiconductor, and there it missed measured coefficients by up to 340 μV/K."}, "notes": ["BoltzTraP2 interpolated the bands from 705 k-points that symmetry leaves distinct, and misses further points near the edges by about 1 meV.", "Each mass is that of one parabolic band with as many electrons and the same conductivity or Seebeck coefficient. Those are of the electrons alone, and count the undoped crystal's own among them.", "The values without an axis are for grains of all orientations side by side. In so low a symmetry the axes are the conductivity's principal ones, which are found anew at each doping and temperature.", "While one sign of carrier conducts, the coefficient depends on how the relaxation time changes with energy, and not on its length. The second set of values has scattering in proportion to the density of states, which in doped crystals missed measurements by more, nearly always falling short, and sometimes had the wrong sign. Among undoped semimetals it had the measured sign in CoSi, NbP, NbAs, TaAs and ScAs, but on r²SCAN's bands not in Fe₂VAl.", "Doping only moves the Fermi level in the static crystal's bands, which is crude at 10²¹ per cm³. Phonon drag and polarons are left out, and whether the crystal can be so doped or so heated isn't calculated."], "caution": "Some of these results are doubtful; see the notes after them.", "structure": {"cell": {"a": 3.906, "b": 5.083, "c": 6.59, "alpha": 112.63, "beta": 90.16, "gamma": 91.12}, "sites": [["Cd", "1a", 0, 0, 0], ["Sn", "1a", 0.7587, 0.5155, 0.3243], ["Ge", "1a", 0.255, 0.2262, 0.7184], ["As", "1a", 0.2666, 0.8696, 0.3354], ["P", "1a", 0.7656, 0.5148, 0.7161]], "relaxed_in": "r²SCAN", "starting_structure": "a calculated one from the Alexandria database"}, "values": {"net_doping_per_cm3": [1e+18, 1e+19, 1e+20, 1e+21], "seebeck_coefficient_microvolt_per_K": {"300 K": [-24, -30, -65, -28], "600 K": [-39, -45, -90, -57], "900 K": [-37, -42, -86, -82]}, "seebeck_coefficient_with_scattering_by_density_of_states_microvolt_per_K": {"300 K": [-16, -22, -45, -13], "600 K": [-13, -17, -41, -25], "900 K": [-10, -12, -31, -35]}, "seebeck_coefficient_by_axis_microvolt_per_K": {"best conducting": {"300 K": [-5, -11, -54, -31], "600 K": [-6, -12, -60, -61], "900 K": [3, -2, -43, -85]}, "second": {"300 K": [-49, -55, -75, -33], "600 K": [-79, -86, -118, -65], "900 K": [-81, -87, -125, -94]}, "third": {"300 K": [-30, -34, -69, -19], "600 K": [-48, -54, -99, -41], "900 K": [-45, -50, -95, -64]}}, "conductivity_over_relaxation_time_1e18_per_ohm_m_s": {"300 K": [6.8, 6.9, 10, 67], "600 K": [9.9, 10, 13, 65], "900 K": [14, 15, 17, 64]}, "conductivity_over_relaxation_time_by_axis_1e18_per_ohm_m_s": {"best conducting": {"300 K": [9.7, 9.7, 13, 92], "600 K": [13, 14, 16, 89], "900 K": [18, 18, 19, 86]}, "second": {"300 K": [6.4, 6.6, 11, 55], "600 K": [9.5, 9.7, 14, 54], "900 K": [15, 15, 18, 54]}, "third": {"300 K": [4.4, 4.5, 6.7, 54], "600 K": [6.7, 6.8, 8.9, 53], "900 K": [10, 10, 12, 52]}}, "undoped_seebeck_coefficient_microvolt_per_K": {"300 K": -23, "600 K": -38, "900 K": -36}, "undoped_seebeck_coefficient_with_scattering_by_density_of_states_microvolt_per_K": {"300 K": -16, "600 K": -13, "900 K": -10}, "undoped_seebeck_coefficient_by_axis_microvolt_per_K": {"best conducting": {"300 K": -4, "600 K": -5, "900 K": 3}, "second": {"300 K": -48, "600 K": -78, "900 K": -80}, "third": {"300 K": -30, "600 K": -47, "900 K": -44}}, "undoped_conductivity_over_relaxation_time_1e18_per_ohm_m_s": {"300 K": 6.8, "600 K": 9.8, "900 K": 14}, "undoped_conductivity_over_relaxation_time_by_axis_1e18_per_ohm_m_s": {"best conducting": {"300 K": 9.7, "600 K": 13, "900 K": 18}, "second": {"300 K": 6.3, "600 K": 9.4, "900 K": 14}, "third": {"300 K": 4.4, "600 K": 6.6, "900 K": 10}}, "undoped_carriers_of_each_sign_per_cm3": {"300 K": 4.5e+19, "600 K": 6.8e+19, "900 K": 1e+20}, "fermi_level_above_the_conduction_band_bottom_eV": {"300 K": [0.1, 0.1, 0.16, 0.44], "600 K": [0.09, 0.1, 0.15, 0.43], "900 K": [0.09, 0.09, 0.14, 0.42]}, "conductivity_mass_in_electron_masses": {"300 K": [0.3, 0.3, 0.32, 0.42], "600 K": [0.32, 0.33, 0.34, 0.43], "900 K": [0.35, 0.35, 0.36, 0.44]}, "seebeck_mass_in_electron_masses": {"300 K": [0.56, 0.57, 0.66, 0.95], "600 K": [0.68, 0.68, 0.74, 0.96], "900 K": [0.78, 0.78, 0.81, 0.97]}, "highest_power_factor_over_relaxation_time_1e10_W_per_m_K2_s": {"300 K": 7.8, "600 K": 25, "900 K": 44}, "doping_at_that_power_factor_per_cm3": {"300 K": 4e+20, "600 K": 5e+20, "900 K": 7e+20}, "seebeck_coefficient_at_that_power_factor_microvolt_per_K": {"300 K": -50, "600 K": -83, "900 K": -94}, "with_a_coefficient_of_at_least_100_microvolt_per_K": {"highest_power_factor_over_relaxation_time_1e10_W_per_m_K2_s": {"600 K": 20, "900 K": 44}, "doping_at_that_power_factor_per_cm3": {"600 K": 2e+20, "900 K": 6e+20}, "seebeck_coefficient_at_that_power_factor_microvolt_per_K": {"600 K": -100, "900 K": -101}}, "overlap_of_these_bands_eV": 0.16}, "ground_state": {"method": "r²SCAN", "program": "dft", "energy_above_hull_meV_per_atom": 99, "magnetic_order": "none"}, "notes_on_the_results": {"notes": ["The undoped crystal's own electrons and holes change the coefficient by 10 μV/K or more up to 10²⁰ per cm³ at 300 K, up to 10²⁰ at 600 K and up to 10²⁰ at 900 K, and the second set's often at heavier doping and lower temperature too. Those values hang on the overlap, and on giving electrons and holes the same relaxation time. r²SCAN can close a real gap. HSE06 gives these bands a gap of 0.04 eV.", "The bands have an overlap of 0.16 eV, against an overlap of 0.13 eV without spin–orbit coupling. A narrow gap or an overlap can change much with the method, and these results with it.", "Within 0.3 eV of their bottom, the conduction bands have minima at a point near k = (−0.49, 0.13, 0.38) (2 valleys, in one spin–orbit branch), at a point near k = (−0.49, 0.13, 0.38) (2 valleys, in one spin–orbit branch, 0.02 eV higher), at a point near k = (0, 0.35, −0.2) (2 valleys, 0.11 eV higher), at a point near k = (0.44, −0.01, 0) (2 valleys, in one spin–orbit branch, 0.24 eV higher) and further off at other points. Here k is in the reciprocal axes of the conventional cell. Valleys with a barrier of under 15 meV between them count as one. Where the coupling parts the spins, a valley that is named for a point may lie beside it.", "If the real crystal has a gap, even HSE06 may leave it too narrow or closed, since the structure was relaxed without one, which can move the bonds that set it.", "The undoped values hang on the overlap, and the coefficient above all on the assumption that electrons and holes have the same relaxation time.", "The highest power factor is sought among the dopings of 10¹⁷ to 10²¹ per cm³ that give the coefficient the carriers' own sign, and leave the Fermi level within 0.5 eV of the overlap. At 300, 600 and 900 K its coefficient is under 100 μV/K in size, so the carriers' own conduction of heat would leave a poor thermoelectric.", "The remaining notes are on the crystal's structure and ground state.", "The ground state's bands, in r²SCAN, touch or overlap only slightly, and that functional can close a real gap."]}, "run_times": {"this_property": ["r²SCAN+SOC single point with band energies, 3 runs (5 atoms, 480 k-points): from 61 s (bands at 305 k-points) to 88 s (bands at 264 k-points) on 16 vCPUs (Intel Xeon), summing to 3.6 min.", "BoltzTraP2, band interpolation and Boltzmann transport (5 atoms, 10 bands, 705 irreducible k-points): 21 s on 4 vCPUs (AMD EPYC).", "BoltzTraP2, band interpolation and search for valleys (5 atoms, 10 bands, 705 irreducible k-points): 15 s on 4 vCPUs (AMD EPYC).", "Together these used 61 vCPU-minutes."]}}